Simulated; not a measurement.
{"formula": "W2Mn3Si", "space_group": "P6_3/mmc", "property": "optical response and colour of a metal", "method": {"name": "r²SCAN", "program": "dft", "known_error": "In our tests on 21 metals, its reflectance near 633 nm missed the measured one by 4 percentage points in the median, but by 19 to 28 in copper, TiN and AuAl₂, and in an earlier test by 38 in VN."}, "notes": ["The spectrum is that of independent particles, without local fields or spin–orbit coupling. The free electrons' damping isn't calculated, but taken as 0.1 eV. The transitions between bands are smeared by 0.1 eV, and their lifetimes, which would smooth peaks and dips, are left out.", "A reflectance is a flat surface's at normal incidence, and the colour is that of its mirror reflection in daylight. They and ε are means over polarisations. The film is free-standing and has that mean ε, and the sunlight is AM1.5G. The sphere is far smaller than the wavelength, and a value for a range is a mean over photon energy.", "These are the figures of the magnetic order that is given, and can change much with that order. The plasma energy and colour can be far off if the moments are false.", "The lowest plasmon is taken as the first energy at which ε₁ rises through zero with an ε₂ under 2, or under 5 if that zero is sharp. The strongest peak of energy loss can lie far higher. Over 8 eV ε₁ often grazes zero, so the plasmon can be many eV wide, and another zero could have counted. Its energy hasn't been tested against measurement.", "The remaining notes are on the crystal's structure and ground state.", "r²SCAN can give a metal moments that are too large, or that the real one lacks, and can choose the wrong order."], "values": {"unscreened_plasma_energy_of_free_electrons_eV": 1.97, "least_unscreened_plasma_energy_over_polarisations_eV": 1.82, "polarisation_of_plasmon_and_onset": "along c", "lowest_plasmon_eV": 23.43, "interband_onset_eV": null, "reflectance_percent": {"450 nm": 53, "550 nm": 58, "633 nm": 58, "650 nm": 59}, "permittivity_at_633_nm": {"ε1": 3.1, "ε2": 30}, "interband_ε2": {"0.5 eV": 107, "0.75 eV": 72, "1 eV": 44, "1.25 eV": 41, "1.5 eV": 36, "2 eV": 30, "3 eV": 22, "5 eV": 13}, "colour_CIELAB": {"L*": 80, "a*": 1, "b*": 4, "C*": 4}, "sunlight_absorbed_by_an_opaque_piece_percent": 40, "daylight_through_a_10_nm_film_percent": 17, "width_of_hyperbolic_range_eV": 0.0, "absorption_of_a_small_sphere_in_water_um2_per_um3": {"400 to 700 nm": 11, "700 to 1350 nm": 3.6}, "mean_interband_ε2_from_800_to_2500_nm": 56}, "structure": {"cell": {"a": 4.759, "c": 7.762}, "sites": [["W", "4f", "1/3", "2/3", 0.0624], ["Mn", "6h", 0.8294, 0.6588, 0.25], ["Si", "2a", 0, 0, 0]], "relaxed_in": "r²SCAN", "starting_structure": "a calculated one from the Materials Project"}, "ground_state": {"method": "r²SCAN", "program": "dft", "energy_above_hull_meV_per_atom": 48, "magnetic_order": "antiferromagnetic"}, "notes_on_the_results": {"notes": ["The free electrons' plasma energy is 1.97 eV (1.8 across c and 2.2 along c). The plasmon is given for light polarised along c, where the crystal conducts best. That polarisation's ε₁ first rises through zero at 1.02 eV, but with an ε₂ of 38 that is too damped to count as a plasmon. The lowest zero that is sharp, or has little loss, is the plasmon at 23.43 eV.", "For light polarised along c, the ε₂ of the transitions between bands is already over 1 at 0.3 eV, the lowest energy that is looked at, so no onset is given. A clear window, in which it stays under 1 just above the plasmon, is looked for only where the plasmon lies under 5 eV.", "The absorption of a small sphere of it in water has no strong, clear peak between 0.5 and 5 eV, but rises to 44 μm² per μm³ by 5 eV. The sphere's plasmon needs ε₁ near −3.5 and a small ε₂.", "From 0.3 eV, the lowest energy that is looked at, to 0.87 eV, ε₁ is negative for one polarisation and positive for another, and that is the widest of several such stretches. But to count as hyperbolic it has to be larger in size than ε₂ in both, and no such range is 0.05 eV wide. Within that stretch it comes nearest at 0.56 eV, where ε is 17 + 99i across c and −15 + 90i along c."]}, "run_times": {"this_property": ["r²SCAN single point with independent-particle optics (12 atoms, 847 k-points, 177 bands, k·p interpolation between the k-points, spin-polarised): 75 s on 16 vCPUs (AMD EPYC)."]}}